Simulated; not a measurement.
{"fragment": "CH3C(C)CHCC", "formula": "C6H4", "face": "Ru(0001)", "about": "Part of a network of reactions for the thermal atomic layer deposition of Ru on itself. The slab was cut from the crystal at rev-vdW-DF2's lattice (a = 2.711, c = 4.276 Å), and is 6.4 Å thick, with its lowest 50% of atoms held. In rev-vdW-DF2's tests of this slab with Cl, CO and an adatom, a finer k-mesh than the energies' moved an energy of adsorption by up to 0.01 eV (0.5%), a wider cell (where the site was the same) by 0.01 eV (0.6%), and more held layers by 0.07 eV (3.3%), where the percentages are of those energies' mean size.", "method": "Plane-wave PAW DFT. rev-vdW-DF2 made the structures and vibrations, from starts that learned potentials proposed, and r²SCAN+rVV10, optB88-vdW and RPBE are single points on those structures. optB88-vdW is close kin to rev-vdW-DF2, so their agreement shows little, and RPBE has no dispersion, so it binds large fragments too weakly. A star marks what is adsorbed. Each fragment is alone in its cell on a clean face, where a film that grows is crowded and rough. Energies are electronic, with no zero-point energy unless they say so. The slab is Ru64, with its lowest 32 atoms held, in a cell of 1.02 nm² by 25 Å, with a dipole correction. Its k-mesh is 2×2 shifted for structures and 3×3 shifted for energies, which are extrapolated from a Gaussian smearing of 0.2 eV. Each energy had a search for lower electronic states. rev-vdW-DF2's also tested for a magnet, and the other methods have spin only where it found one. Free molecules and solids were relaxed in rev-vdW-DF2 too, in cells and meshes of their own, and each method has one cutoff for them and the slab. Atoms count as bonded within 1.22 times the sum of their covalent radii plus 0.1 Å, and hollows of different stacking aren't told apart. Wavenumbers are with the slab held still, so by the reduced mass the stretch of a bond to one of its atoms is too low, by up to about half where that atom is much the lighter.", "search": "The learned potential PET-MAD relaxed 112 starts, which were made by docking it at random sites. It then tried 96 changes to the lowest. Another learned potential relaxed 144 more starts. DFT relaxed 5 of the proposed structures.", "known_errors": ["Against 9 binding energies of H, O and small molecules on Ru, Rh and Ir, derived from measurements, the mean absolute error was 0.33 eV (29% of the mean size) in rev-vdW-DF2, 0.49 (43%) in r²SCAN+rVV10, 0.33 (29%) in optB88-vdW and 0.29 (25%) in RPBE. In rev-vdW-DF2, all of them were too strong. RPBE's error is mostly that of NH₃ and two alkanes, which it binds too weakly or not at all. In rev-vdW-DF2, 7 differences between them of over 0.2 eV (0.61 on average) were 25% off, and 100% had the right sign. So rev-vdW-DF2 missed our pass mark (0.2 eV and 25%, with differences under 50% off and 85% right in sign). Trends between faces are barely tested. No measured case had a halogen, a precursor or a large ligand, or was on Mo or a compound.", "A random 75 early fragments were searched again, about three times as hard and from another seed. In rev-vdW-DF2 that found a state over 0.1 eV lower (3% of a mean formation energy) in 6 of them, by at most 0.8 eV. The larger ones among them had had about 50 to 65 starts on PET-MAD, where later ones have 112."], "first_starts_that_became_something_else_on_PET-MAD": {"cyclo[C(CH3)CCCCH]*": 3, "CCHC(CH3)CC*": 1, "cyclo[C(CH3)CCH(CC)]*": 1}, "formation_energy_eV": {"reaction": "6 CH4(g) → CH3C(C)CHCC* + 10 H2(g)", "rev-vdW-DF2": 5.49, "r²SCAN+rVV10": 6.09, "optB88-vdW": 5.65, "RPBE": 7.53, "range": "2.04 eV, 33% of their mean size (0.60 eV without RPBE)", "signs": "agree"}, "in_rev-vdW-DF2": {"bonded": "C to 3 Ru (×3); C to 1 Ru (×2)", "bonds_to_the_slab_Å": {"C1–Ru(s)": [1.97, 2.17, 2.22], "C2–Ru(s)": [2.07, 2.36, 2.54], "C3–Ru(s)": [2.37], "C5–Ru(s)": [2.29], "C6–Ru(s)": [1.98, 2.03, 2.08]}, "own_bonds_Å": {"C1–C2": 1.36, "C2–C3": 1.42, "C3–C5": 1.43, "C5–C6": 1.44, "C5–C7": 1.51}, "bader_charge_e": -1.13, "bader_charges_e": {"C1": -0.41, "C2": -0.31, "C3": -0.04, "C5": -0.03, "C6": -0.51, "C7": 0.03}, "work_function_eV": {"clean": 5.3, "with_it": 4.64}, "d_band_centre_of_the_bonded_atoms_when_clean_eV": -1.46, "largest_move_of_a_slab_atom_Å": 0.19, "wavenumbers_cm-1": "88 109 174 205 260 291 303 357 398 443 490 524 554 628 842 893 956 998 1032 1178 1300 1346 1361 1421 1425 1526 2929 2996 3019 3026", "poses_and_their_eV_above_it_on_the_structures_mesh": [["C to 3 Ru (×3); C to 1 Ru (×2)", 0.0], ["C to 3 Ru (×2); C to 2 Ru; C to 1 Ru (×2)", 0.02], ["C to 3 Ru (×2); C to 1 Ru", 0.13], ["C to 3 Ru (×3); C to 1 Ru (×2)", 0.29], ["C to 3 Ru (×2); C to 1 Ru", 0.51]], "structure_Å": "C1 0.00 0.00 1.46; C2 1.01 -0.88 1.70; C3 2.22 -1.16 2.40; H4 2.60 -0.38 3.06; C5 3.01 -2.35 2.31; C6 2.79 -3.32 1.28; C7 4.17 -2.48 3.26; H8 4.91 -3.19 2.88; H9 3.80 -2.85 4.23; H10 4.66 -1.51 3.44; Ru(s) 1.48 0.72 0.04; Ru(s) -1.23 0.72 0.10; Ru(s) 0.10 -1.70 0.03; Ru(s) 2.90 -1.57 0.16; Ru(s) 4.25 -4.05 0.07; Ru(s) 1.40 -4.06 0.07"}, "run_times": ["a search for a fragment's poses with the learned potential PET-MAD (74 atoms): 622 s on 16 vCPUs (AMD EPYC).", "relaxations with a learned potential, and not DFT (74 atoms): 16 s on one shared H100.", "rev-vdW-DF2 relaxation of a slab, 6 runs (64 to 74 atoms): 29 to 214 s each on 16 vCPUs (AMD EPYC).", "rev-vdW-DF2 single point on a slab, with a search for lower electronic states, 3 runs (64 to 74 atoms): 18 to 319 s each on 16 vCPUs (AMD EPYC).", "r²SCAN+rVV10 single point on a slab, with a search for lower electronic states, 2 runs (64 to 74 atoms): 115 to 174 s each on 16 vCPUs (AMD EPYC).", "optB88-vdW single point on a slab, with a search for lower electronic states, 2 runs (64 to 74 atoms): 35 to 56 s each on 16 vCPUs (AMD EPYC).", "RPBE single point on a slab, with a search for lower electronic states, 2 runs (64 to 74 atoms): 31 to 56 s each on 16 vCPUs (AMD EPYC).", "rev-vdW-DF2 force constants of an adsorbate by finite differences in the DFT code, 2 runs (74 atoms): 383 to 501 s each on 16 vCPUs (AMD EPYC)."]}